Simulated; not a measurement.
{"formula": "Rh3Ir", "space_group": "Cmmm", "property": "Mössbauer parameters", "of": {"nucleus": "193Ir"}, "method": {"name": "r²SCAN", "program": "dft", "known_error": "These runs use's own PAW data, which differ from the ground state's."}, "notes": ["Spin–orbit coupling is left out, which can move the gradients at and beside Ir. In our tests it moved some heavy elements' by next to nothing, and Bi's in Bi₂Se₃ by over half."], "values": {"sites": {"Ir": {"isomer_shift_mm_per_s": 0.66, "quadrupole_splitting_mm_per_s": -0.35, "Vzz_1e21_V_per_m2": -2.21, "asymmetry": 0.4, "Vzz_axis": "along c (towards a neighbouring Ir)"}}}, "structure": {"cell": {"a": 5.387, "b": 7.627, "c": 2.693}, "sites": [["Rh", "2a", 0, 0, 0], ["Rh", "4f", 0.25, 0.25, 0.5], ["Ir", "2b", 0.5, 0, 0]], "relaxed_in": "r²SCAN", "starting_structure": "a calculated one from the Alexandria database"}, "ground_state": {"method": "r²SCAN", "program": "dft", "energy_above_hull_meV_per_atom": 6, "magnetic_order": "none"}, "notes_on_the_results": {"notes": ["The parameters are for atoms at rest. Velocities are for the γ ray of 73 keV. The splitting has the sign of eQVzz, for the ground level's tabulated quadrupole moment Q of +751 mb (Stone, IAEA, INDC(NDS)-0833, 2021).", "At Ir, a coarser mesh of k-points changes the quadrupole splitting by 0.02 mm/s.", "By Löwdin's projections in the DFT code, Ir's d orbitals hold 7.83 electrons, and dxy + dx²−y² − (dxz + dyz)/2 − dz² is +0.04, with z along the axis of Vzz. These counts move charge from anions to cations, so they compare only between sites with like neighbours, and to about 0.03 electron. A positive imbalance makes Vzz more positive, but uneven p orbitals, which aren't counted, often outweigh it.", "The isomer shift is against Ir metal, from the density at the nucleus by a straight line that is fitted to the measured shifts of 7 sites. So few sites make the known error itself unsure, and five of them are complex ions, which we calculated in salts of our own choice."]}, "run_times": {"this_property": ["r²SCAN single point with electric field gradients (4 atoms, 18,522 k-points): 1.8 min on 16 vCPUs (Intel Xeon).", "r²SCAN single point with electric field gradients on a coarser k-mesh as a check (4 atoms, 6,750 k-points): 1.7 min on 4 vCPUs (Intel Xeon).", "r²SCAN single point (4 atoms, 3,920 k-points): 58 s on 4 vCPUs (Intel Xeon).", "Together these used 40 vCPU-minutes."]}}